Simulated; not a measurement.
{"formula": "CsCoRuF6", "space_group": "P-1", "property": "Mössbauer parameters", "of": {"nucleus": "99Ru"}, "method": {"name": "r²SCAN", "program": "dft", "known_error": "In our tests its isomer shifts missed 11 measured ones by 0.06 mm/s on average, of a range of 1.9."}, "notes": ["The hyperfine field rests on the calculated magnetic order, leaves out its orbital and dipolar parts, which can be as large, and isn't given as a value. In our tests on two oxides, with parallel spins, it was 0.9 and 2.9 times the measured one.", "The isomer shift is against Ru metal, from the density at the nucleus by a straight line that is fitted to the measured shifts of 11 sites. Four of those are complex ions, which we calculated in salts of our own choice. We haven't compared this nucleus's calculated couplings with measured ones.", "The gradients are those of the magnetic state, whose order, uneven filling of the orbitals or slight distortion can give a site a gradient or an asymmetry that the structure's symmetry forbids.", "The gradient at Ru depends on how its open d shell is filled, which spin–orbit coupling, left out here, can change. In our tests on four salts of Fe with nearly degenerate d orbitals, the splittings were mostly 1.6 to 3 times too large.", "The remaining notes are on the crystal's structure and ground state.", "The crystal's structure is within 0.1 Å of space group C2/m.", "r²SCAN+U can choose the wrong magnetic order, or give one to a crystal that really has none.", "With a U, an order of the d orbitals can distort a crystal far more than it really does."], "caution": "The crystal's structure or ground state is in some doubt; see the notes after the results.", "values": {"sites": {"Ru1": {"isomer_shift_mm_per_s": -0.78, "quadrupole_coupling_mm_per_s": -1.61, "Vzz_1e21_V_per_m2": -20.8, "asymmetry": 0.17, "Vzz_axis": "towards a neighbouring F", "contact_hyperfine_field_T": null}, "Ru2": {"isomer_shift_mm_per_s": -0.78, "quadrupole_coupling_mm_per_s": -1.61, "Vzz_1e21_V_per_m2": -20.7, "asymmetry": 0.16, "Vzz_axis": "towards a neighbouring F", "contact_hyperfine_field_T": null}}, "mean_isomer_shift_mm_per_s": -0.78}, "structure": {"cell": {"a": 7.388, "b": 7.417, "c": 7.42, "alpha": 60.23, "beta": 60.54, "gamma": 60.37}, "sites": [["Cs", "2i", 0.3796, 0.3702, 0.3677], ["Co", "1a", 0, 0, 0], ["Co", "1d", 0.5, 0, 0], ["Ru", "1b", 0, 0, 0.5], ["Ru", "1c", 0, 0.5, 0], ["F", "2i", 0.0625, 0.6715, 0.0851], ["F", "2i", 0.0656, 0.0827, 0.6713], ["F", "2i", 0.0905, 0.671, 0.6715], ["F", "2i", 0.3169, 0.93, 0.3271], ["F", "2i", 0.3175, 0.3275, 0.9319], ["F", "2i", 0.3187, 0.9288, 0.9327]], "relaxed_in": "r²SCAN+U (U = 2.3 eV on Co)", "starting_structure": "a calculated one from the Alexandria database"}, "ground_state": {"method": "r²SCAN+U", "program": "dft", "energy_above_hull_meV_per_atom": 30, "magnetic_order": "ferrimagnetic", "kind_of_order_is_decided_in_this_method": false}, "notes_on_the_results": {"notes": ["The parameters are for atoms at rest. Velocities are for the γ ray of 89.4 keV. They are calculated without the U, on the structure and in the magnetic order that r²SCAN+U gave. The coupling is eQVzz, for the excited level's tabulated quadrupole moment Q of +231 mb (Stone, IAEA, INDC(NDS)-0833, 2021). A site's number counts its element's sites in the structure's order.", "At Ru1 the calculation gives a contact hyperfine field of +25.2 T, counted as positive along the crystal's net spin moment.", "At Ru2 the calculation gives a contact hyperfine field of +25.1 T, counted as positive along the crystal's net spin moment.", "By Löwdin's projections, Ru1's d orbitals hold 6.25 electrons, and dxy + dx²−y² − (dxz + dyz)/2 − dz² is −0.76, with z along the axis of Vzz; Ru2's d orbitals hold 6.25 electrons, and dxy + dx²−y² − (dxz + dyz)/2 − dz² is −0.76, with z along the axis of Vzz. These counts move charge from anions to cations, so they compare only between sites with like neighbours, and to about 0.03 electron. A positive imbalance makes Vzz more positive, but uneven p orbitals, which aren't counted, often outweigh it.", "The remaining notes are on the crystal's structure and ground state.", "The crystal's relaxation began in space group Imma with 18 atoms in the primitive cell, and didn't keep that symmetry.", "The magnetic order is undecided, since the lowest states are too close to rank with confidence.", "The electrons with a U may settle in several states, and this is the lowest that a search found in this cell.", "The crystal has moments on Ru, which has no U, and in our tests on such compounds the gap in r²SCAN+U was typically a third of HSE06's.", "The ground state leaves out spin–orbit coupling, which is strong on Ru, and can change or remove the moments, and with them the order and any gap."]}, "run_times": {"this_property": ["r²SCAN single point (18 atoms, 3×3×3 k-mesh, spin-polarised): 2.1 min on 4 vCPUs (Intel Xeon).", "r²SCAN single point, 2 runs (18 atoms, 5×5×5 k-mesh, spin-polarised): 42 to 43 s each on 16 vCPUs (AMD EPYC).", "r²SCAN single point with electric field gradients (18 atoms, 5×5×5 k-mesh, spin-polarised): 40 s on 16 vCPUs (AMD EPYC).", "Together these used 42 vCPU-minutes."]}}